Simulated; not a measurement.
{"property": "cleavage", "host": "Ti2AlN", "host_structure": "MAX-phase", "plane": "(1 0 -1 0)", "series": ["The cleavage of MAX-phase Ti2AlN", "The cleavage of MAX-phase crystals on (1 0 -1 0)"], "definition": "The work of separation is the energy to part the crystal at a cut, per unit area, and so is the sum of the two new faces' energies. The rigid one moves the two sides apart with no atom relaxed, and the traction is its slope with the opening. The cut is the one with the lowest relaxed work that was found in the plane's own cell, and the lowest work also counts any wider cell that was searched. Griffith's toughness is the stress intensity at which a sharp mode-I crack on this plane releases the lowest work, by anisotropic elasticity in plane strain. It is given as a range over the directions of the crack's front. It leaves out lattice trapping and plastic flow, so a ductile metal's real toughness is far higher. The z axis is the plane's normal, so a slab's upper face is (1 0 -1 0).", "method": "r²SCAN in VASP 6.6.1 (a patched build), on 48 atoms that are 15.5 Å thick, in a cell of 2.98 × 13.62 Å, with about 12.5 Å of vacuum once they're apart. The learned potential PET-MAD ranked 21 cuts of the plane's own cell, and searched the lowest for other forms, in 158 relaxations from shakes and bursts of heat. No wider cell was searched. r²SCAN then relaxed the starts that are listed, and every value and structure here is DFT's. No atom was added or removed, and a reconstruction of a longer period would be missed. Forms in which N or O pairs as in a molecule were left out, where there was any other. Proposed forms in which a layer peels off were left out, since in a metastable crystal they begin another phase. So were clean faces on which the search's heat or hard shakes had put an atom on another element's site, or sunk one metal below another, which takes diffusion. The slab's middle, with 10 of its atoms, was held as in the crystal. The rest was relaxed on 12 k-points, and the energy is on 40 k-points, with Methfessel–Paxton smearing of 0.2 eV and, where its faces differ, a dipole correction. A relaxation had that only if the slab has a gap and its two vacuum levels differ by over 1 eV. The closed cell has the same points in the plane, and its cut was opened by lengthening its third vector, with fewer points along that as it opens, which can move the curve's tail by up to 3% of the work. All values are from plane waves to 600 eV and the PAW datasets Ti_sv_GW, Al and N_GW_new. Stresses were corrected for the basis's Pulay stress. Moments, parallel on each face, were tried on any d elements among the atoms that lose bonds, and then also on any C or N that loses about three or more. A magnetic state is given if it's over 4 meV lower, so where moments are just setting in, a traction can be too high by a few per cent of the peak. PBEsol, RPBE and r²SCAN+rVV10 repeated the key energies, and the traction at r²SCAN's peak, as single points on its structures, strained to their own lattices, but for r²SCAN+rVV10, which is on r²SCAN's. The other functionals had the starting moments of r²SCAN's magnetic states, and tried no others. Bader's charges are from critic2. Neighbours are listed out to 2.53 Å, or to 1.22 times the nearest one's distance if that is more, and gaps are those on the k-mesh. There is no spin–orbit coupling, zero-point motion or temperature.", "known_errors": "The main method missed its check against published measurements, most of them taken from abstracts or at second hand: Griffith's toughness was off by 64% (1.3 MPa√m) at the median of 12 measured planes of metallic crystals, and too low in 9, as plastic flow adds to the real one, and the order was right in 60% of the pairs whose measurements differ by over 30%. The plane of lowest toughness was one that is seen to cleave most readily in 36 of 47 crystals. In a sample of planes, a finer k-mesh or a thicker slab moved the work by under 1%, but by 3% where a face reconstructs deeply. Single points in a second code, our DFT code, on the same structures gave most works within 2%, and all within about 4%. With dispersion a slab still attracts its images: twice the vacuum raised such functionals' works by up to 0.013 J/m², which is 3% of a layered crystal's. A harder search of the wider cells was then added wherever a wider form competes, except in metallic elements, but such a plane may have a still lower one. The traction is that of the cut of the lowest rigid work, and on the learned potential another cut's peak is over 10% lower in 4% of planes.", "rigid_work_of_separation_J_per_m2": {"r2SCAN": 4.04, "PBEsol": 4.3, "RPBE": 3.38, "r2SCAN+rVV10": 4.54}, "relaxed_work_of_separation_J_per_m2": {"r2SCAN": 3.74, "PBEsol": 3.99, "RPBE": 3.08, "r2SCAN+rVV10": 4.23}, "agreement_on_the_lowest_work": "The methods span 1.15 J/m², or 31% of their mean size.", "peak_traction_GPa": {"r2SCAN": 30.3, "PBEsol": 31.2, "RPBE": 26.3, "r2SCAN+rVV10": 31.4}, "agreement_on_the_traction": "The methods span 5.1 GPa, or 17% of their mean size.", "opening_at_the_peak_r2SCAN_ang": 0.5, "Griffith_toughness_r2SCAN_MPa_sqrt_m": [1.1, 1.1], "stiffness_along_the_normal_r2SCAN_GPa": 338, "cut": {"bonds_broken_in_the_cell": "4 Ti–N of 2.08 Å, 4 Ti–Al of 2.82 Å, 4 Al–Al of 2.98 Å", "outermost_atoms": "1 Al on both faces", "shape": "the sides interlock by 0.86 Å", "bonds_broken_per_nm2": 29.6, "rigid_work_per_broken_bond_r2SCAN_eV": 0.85}, "perfect_crystal_r2SCAN": {"space_group": "P6_3/mmc (194)", "conventional_cell_to_which_the_indices_refer": {"a_ang": 2.976, "c_ang": 13.617, "gamma": 120.0}, "atoms": [{"element": "N", "neighbours_ang": "6 Ti at 2.076", "bader_charge_e": -1.87}, {"element": "Ti", "neighbours_ang": "3 N at 2.076", "bader_charge_e": 1.33}, {"element": "Al", "neighbours_ang": "6 Ti at 2.822, 6 Al at 2.976", "bader_charge_e": -0.8}]}, "rigid_opening_r2SCAN": {"columns": ["opening_ang", "energy_J_per_m2", "traction_GPa"], "rows": ["0 | 0.0 | 0.13", "0.15 | 0.148 | 17.7", "0.3 | 0.491 | 26.8", "0.45 | 0.924 | 30.1", "0.5 | 1.076 | 30.3", "0.6 | 1.377 | 29.6", "0.8 | 1.936 | 25.8", "1.05 | 2.5 | 19.2", "1.4 | 3.025 | 11.2", "1.9 | 3.424 | 5.57", "2.6 | 3.711 | 2.9", "3.6 | 3.915 | 1.26", "apart | 4.043 | –"]}, "starts_on_the_coarser_mesh_r2SCAN": [{"start": "the rigid cut", "work_J_per_m2": 3.74, "ended": "as the one given"}, {"start": "the rigid cut", "cut": {"bonds_broken_in_the_cell": "4 Ti–N of 2.08 Å, 6 Ti–Al of 2.82 Å, 4 Al–Al of 2.98 Å", "outermost_atoms": "1 Al on the upper face and 2 Ti on the lower", "shape": "it shares one atomic plane's atoms between the sides"}, "work_J_per_m2": 4.7}, {"start": "the rigid cut", "cut": {"bonds_broken_in_the_cell": "4 Ti–N of 2.08 Å, 6 Ti–Al of 2.82 Å, 4 Al–Al of 2.98 Å", "outermost_atoms": "1 Ti on both faces", "shape": "the sides interlock by 1.72 Å"}, "work_J_per_m2": 4.78}, {"start": "the potential's lowest", "cut": {"bonds_broken_in_the_cell": "4 Ti–N of 2.08 Å, 6 Ti–Al of 2.82 Å, 4 Al–Al of 2.98 Å", "outermost_atoms": "1 Al on the upper face and 2 Ti on the lower", "shape": "it shares one atomic plane's atoms between the sides"}, "work_J_per_m2": 4.55}, {"start": "a shake of the best", "work_J_per_m2": 3.74}], "relaxed_slab_r2SCAN": {"work_function_eV": 3.96, "outermost_atoms_of_either_face": [{"element": "Al", "depth_ang": 0.0, "moved_outwards_ang": -0.22, "moved_sideways_ang": 0.0, "neighbours_ang": "4 Ti at 2.808, 2 Al at 2.864, 2 Al at 2.976", "bader_charge_e": -0.71}, {"element": "Ti", "depth_ang": 0.79, "moved_outwards_ang": -0.15, "moved_sideways_ang": 0.01, "neighbours_ang": "2 N at 2.031", "bader_charge_e": 1.18}, {"element": "N", "depth_ang": 1.43, "moved_outwards_ang": 0.07, "moved_sideways_ang": 0.07, "neighbours_ang": "2 Ti at 2.031, 2 Ti at 2.049, 1 Ti at 2.186", "bader_charge_e": -1.79}, {"element": "Ti", "depth_ang": 2.36, "moved_outwards_ang": 0.0, "moved_sideways_ang": 0.04, "neighbours_ang": "3 N at 2.048", "bader_charge_e": 1.44}, {"element": "Al", "depth_ang": 2.45, "moved_outwards_ang": -0.08, "moved_sideways_ang": 0.0, "neighbours_ang": "6 Ti at 2.793, 2 Al at 2.864, 2 Al at 2.913, 2 Al at 2.976", "bader_charge_e": -0.63}], "structure": {"cell_ang": [[2.976, 0.0, 0.0], [0.0, 13.617, 0.0], [0.0, 0.0, 28.8]], "atoms_ang": ["N 2.976 0.068 7.893", "N 2.976 -6.876 7.893", "Ti 1.488 -7.931 8.827", "Ti 1.488 -12.495 8.827", "Al 0.000 -3.404 6.465", "Ti 1.488 -1.158 7.255", "Ti 1.488 -5.650 7.255", "Al 2.976 -10.213 9.703", "N 4.464 0.018 10.548", "N 4.464 -6.826 10.548", "Ti 2.976 -7.977 11.415", "Ti 2.976 -12.448 11.415", "Al 1.488 -3.404 8.912", "Ti 2.976 -1.172 9.693", "Ti 2.976 -5.636 9.693", "Al 4.464 -10.213 12.264", "N 5.952 0.000 13.123", "N 5.952 -6.808 13.123", "Ti 4.464 -7.974 13.982", "Ti 4.464 -12.452 13.982", "Al 2.976 -3.404 11.415", "Ti 4.464 -1.157 12.250", "Ti 4.464 -5.651 12.250", "Al 5.952 -10.213 14.841", "N 7.440 0.000 15.700", "N 7.440 -6.808 15.700", "Ti 5.952 -7.966 16.574", "Ti 5.952 -12.459 16.574", "Al 4.464 -3.404 13.982", "Ti 5.952 -1.165 14.841", "Ti 5.952 -5.643 14.841", "Al 7.440 -10.213 17.408", "N 8.928 -0.018 18.276", "N 8.928 -6.791 18.276", "Ti 7.440 -7.981 19.130", "Ti 7.440 -12.445 19.130", "Al 5.952 -3.404 16.560", "Ti 7.440 -1.169 17.408", "Ti 7.440 -5.640 17.408", "Al 8.928 -10.213 19.912", "N 10.416 -0.068 20.930", "N 10.416 -6.741 20.930", "Ti 8.928 -7.967 21.569", "Ti 8.928 -12.459 21.569", "Al 7.440 -3.404 19.121", "Ti 8.928 -1.122 19.996", "Ti 8.928 -5.686 19.996", "Al 10.416 -10.213 22.358"]}}, "run_times": ["r²SCAN relaxation of the crystal, in VASP (8 atoms): 540 s on 32 vCPUs (AMD EPYC).", "a search of cuts and their faces on the learned potential PET-MAD (48 atoms): 483 s on 16 vCPUs (AMD EPYC).", "r²SCAN relaxation of a slab, in VASP, 4 runs (48 atoms): 2,067 to 6,307 s each on 32 vCPUs (AMD EPYC, Intel Xeon).", "r²SCAN trial of moments, in VASP (48 atoms): 2,879 s on 32 vCPUs (AMD EPYC).", "r²SCAN relaxation of a slab, from a shake, in VASP (48 atoms): 4,197 s on 32 vCPUs (AMD EPYC).", "r²SCAN single point of a slab, in VASP, 5 runs (48 atoms): 1,111 to 8,091 s each on 32 vCPUs (AMD EPYC, Intel Xeon).", "r²SCAN single point of the closed cell, in VASP (48 atoms): 2,684 s on 32 vCPUs (AMD EPYC).", "r²SCAN single point of a partly opened cut, in VASP, 11 runs (48 atoms): 1,974 to 2,825 s each on 32 vCPUs (AMD EPYC, Intel Xeon).", "PBEsol relaxation of the crystal, in VASP (8 atoms): 141 s on 32 vCPUs (AMD EPYC).", "PBEsol single point of the closed cell, in VASP (48 atoms): 1,516 s on 32 vCPUs (AMD EPYC).", "PBEsol single point of a slab, in VASP, 2 runs (48 atoms): 1,904 to 1,994 s each on 32 vCPUs (AMD EPYC).", "PBEsol single point of a partly opened cut, in VASP (48 atoms): 1,532 s on 32 vCPUs (AMD EPYC).", "RPBE relaxation of the crystal, in VASP (8 atoms): 120 s on 32 vCPUs (AMD EPYC).", "RPBE single point of the closed cell, in VASP (48 atoms): 1,748 s on 32 vCPUs (AMD EPYC).", "RPBE single point of a slab, in VASP, 2 runs (48 atoms): 2,118 to 2,218 s each on 32 vCPUs (AMD EPYC).", "RPBE single point of a partly opened cut, in VASP (48 atoms): 1,560 s on 32 vCPUs (AMD EPYC).", "r²SCAN+rVV10 single point of the closed cell, in VASP (48 atoms): 2,149 s on 32 vCPUs (AMD EPYC).", "r²SCAN+rVV10 single point of a slab, in VASP, 2 runs (48 atoms): 3,054 to 9,058 s each on 32 vCPUs (AMD EPYC).", "r²SCAN+rVV10 single point of a partly opened cut, in VASP (48 atoms): 2,246 s on 32 vCPUs (AMD EPYC).", "r²SCAN phonons and stiffness of the unstrained crystal, in VASP (32 atoms): 13,838 s on 32 vCPUs (AMD EPYC)."]}